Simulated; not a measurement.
{"formula": "Y(SeO3)F", "space_group": "P2_1/m", "property": "point defect", "of": {"defect": "O vacancy", "site": ["O", "2e", 0.0777, 0.25, 0.4796]}, "method": {"name": "r²SCAN supercell at one k-point, searched from several starting structures in PBEsol, corrected for its size, and set against HSE06's band edges", "program": "VASP 6.6.1, with our DFT code for the band edges and the permittivity, and pydefect 0.10.1 for the correction", "known_error": "Seven anion vacancies' levels were 0.6 eV from measured ones on average; formation energies were 0.5 eV off for Schottky and Frenkel pairs, nearly all in halides, and a like calculation of neutral oxygen vacancies was 0.8 eV off."}, "notes": ["Charges from +2 to −2 were calculated, in a supercell of 48 atoms whose images lie 9.6 Å apart. There, at one mean-value k-point, away from Γ, VASP relaxed twelve defect structures with PBEsol, and then, with r²SCAN, the best at each charge that the defect held. A relaxation stops, often at its first step in the second functional, once it is predicted to gain under 4 meV more in the first or 8 meV in the second, and that gain is counted. One that runs out of steps may have up to 50 meV left. The size correction (after Kumagai and Oba) uses a static permittivity of 4.9 to 10.1 by axis. Of two sites it is on the one that is lowest at a charge of +2, by 0.44 eV in PBEsol. Its other charges were started only there, and on another site its levels may differ.", "The remaining notes are on the crystal's structure and ground state.", "A real form can lie above another if it is made at high pressure or temperature. DFT can also misrank two forms, as r²SCAN puts rutile above anatase, and hcp Co above bcc.", "The gap in r²SCAN is typically 20 to 30% too narrow, by our tests."], "caution": "Some of these results are doubtful; see the notes after them.", "values": {"host_band_gap_eV": 5.5, "stable_charges": [2, 1, 0], "further_charges_may_be_stable": true, "transition_levels": [{"charges": "+2/+1", "above_valence_band_eV": 1.34, "below_conduction_band_eV": 4.16}, {"charges": "+1/0", "above_valence_band_eV": 2.07, "below_conduction_band_eV": 3.43}], "formation_energy_with_fermi_level_at_valence_band_top_eV": {"+2": -1.8, "+1": -0.46, "0": 1.61}, "formation_energy_with_fermi_level_in_mid_gap_eV": 1.61, "growth_for_these_energies": {"favours_the_defect": "most", "chemical_potentials_from_elements_at_0_K_eV": {"O": -1.42}, "in_equilibrium_with": ["the phases into which the crystal would decompose, in its place", "elemental Se", "solid YF₃ from the Materials Project", "solid Y₃(SeO₃)₄F (structure by analogy)", "solid Y₃O₂F₅ (structure by analogy)"]}, "opposite_growth": {"chemical_potentials_from_elements_at_0_K_eV": {"O": -1.1}, "in_equilibrium_with": ["the phases into which the crystal would decompose, in its place", "O₂ gas at 1000 K and 1 bar"], "adds_to_formation_energy_eV": 0.31}, "unpaired_electrons": {"+2": 0, "+1": 1, "0": 0}, "capture_of_a_carrier": {"charge_before": 1, "captures": "electron", "zero_phonon_line_eV": 3.43, "relaxation_energy_eV": 1.13, "mean_phonon_energy_meV": 68, "huang_rhys_factor": 16.6, "classical_barrier_to_nonradiative_capture_eV": 1.17, "emission_peak_if_radiative_eV": 2.3, "emission_width_at_300_K_eV": 0.7}}, "structure": {"cell": {"a": 4.387, "b": 7.013, "c": 6.562, "beta": 95.62}, "sites": [["Y", "2e", 0.0397, 0.25, 0.1326], ["Se", "2e", 0.8175, 0.25, 0.6486], ["O", "2e", 0.0777, 0.25, 0.4796], ["O", "4f", 0.0564, 0.574, 0.1806], ["F", "2e", 0.5392, 0.25, 0.1412]], "relaxed_in": "r²SCAN", "starting_structure": "a calculated one from the Materials Project"}, "ground_state": {"method": "r²SCAN", "program": "our DFT code", "energy_above_hull_meV_per_atom": 11, "magnetic_order": "none"}, "notes_on_the_results": {"notes": ["Aligned by the mean electrostatic potential, HSE06's valence-band top lies 0.60 eV below r²SCAN's, and its conduction-band bottom 0.46 eV above r²SCAN's, whose gap is 4.44 eV with the supercell's settings. Unless it is said below, a deep level stays put while those edges move, so its depth changes by that edge's shift.", "At a charge of +2, one O atom nearby moves 1.1 Å towards the site, and then has 2 Se at 1.83 to 1.90 Å. At a charge of +1, with one unpaired electron and 52% of the atoms' spin on one Se, its nearest Se (at first 1.67 Å away) moves about 0.15 Å outwards. At a charge of 0, its nearest Se (at first 1.67 Å away) moves about 0.15 Å inwards. At a charge of −2, one Se atom nearby moves 1.8 Å, into the empty site, and then has 1 O at 1.83 Å.", "These energies put the crystal 11 meV per atom above its competing phases of other formulas, which is within the functional's error, so it is taken as level with them, which narrows the chemical potentials' range or fixes them.", "At a charge of +1 the defect can capture an electron from the conduction-band bottom, which frees 3.43 eV. The atoms then move, by 4.1 amu^½ Å in mass-weighted distance, and give 1.13 eV to phonons, so the emission peaks at 2.30 eV. Of that relaxation, 0.46 eV is the correction for the cell's size, mostly for the ions' polarisation beyond it. The motion and its forces are only those within the cell. By the forces that set off that motion, the phonons' mean energy is 68 meV, and so the Huang–Rhys factor is 17. That makes the band 0.65 eV wide at half its height in the cold, and 0.70 eV at 300 K. The two states' parabolas cross 1.2 eV up, which is the classical barrier to capture without light. Any error in HSE06's gap passes into these energies. Stiff modes rule the phonons' mean energy, so the Huang–Rhys factor is a lower bound. The electron is taken from its band's edge, though by this method it first traps itself in this crystal, by 1.41 eV, which would lower the zero-phonon line by as much. In our tests in GaN, this method's emission peaks were 0.15 to 0.9 eV too low.", "At a charge of −2, but for the move of the conduction-band bottom to HSE06's, electrons are bound hardly more deeply than in the perfect crystal, if at all, and may lie on the host. So that charge isn't counted. Whether a charge more negative than 0 is stable isn't known, since that turns on an energy that this method can't give.", "These numbers aren't settled, and are only for information. With the Fermi level at the valence-band top, the formation energy came out at 6.12 eV at a charge of −1 and 10.12 eV at −2. Counted from the valence-band top, the runs put the level (0/−2) at 4.25 eV.", "F₂ and O₂ are taken as no richer than at 1000 K and 1 bar, and all else is at 0 K. With the Fermi level less than 0.90 eV above the valence-band top its energy is below zero, so it would form until it had pushed the Fermi level back.", "Only the nearest neighbours are listed, so longer bonds may be left out. HSE06 often makes so wide a gap too narrow, by a few tenths of an eV or, in the widest, by over 2 eV, so levels may lie further from one edge or both than is given, and one just inside the true gap may be missed. The edges' error also passes into the formation energies of charged states, and of those with a shallow or localised carrier.", "The remaining notes are on the crystal's structure and ground state.", "Another structure of this formula, one from the Materials Project in space group P2_1/c, lies 7 meV per atom below the crystal."]}, "run_times": {"this_property": ["Our DFT code, r²SCAN single point (12 atoms, 48 k-points): 6 s on 4 vCPUs (Intel Xeon 6975P-C).", "Our DFT code, HSE06 single point with band energies (12 atoms, 24 k-points, bands at 3 k-points): 42 s on 16 vCPUs (Intel Xeon).", "Our DFT code, r²SCAN single point with band energies (12 atoms, 84 k-points, bands at 4 k-points): 10 s on 4 vCPUs (Intel Xeon 6975P-C).", "Our DFT code, r²SCAN DFPT Γ-point phonons, permittivity and Born charges with their ground state (12 atoms, 48 k-points, further k-points of its own for the field's response): 40 s on 4 vCPUs (AMD EPYC 9R45).", "pydefect, finite-size charge corrections, 14 runs: 2 to 3 s each on 4 vCPUs, summing to 35 s.", "Its runs, timed or not, include those on the perfect crystal, and any on an element, but not those behind its hull of competing phases."]}}